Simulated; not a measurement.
{"material": "ZrO2 with Y on 12.5% of the cation sites and W on 6.25% of the cation sites, stress-free", "series": ["Fluorite oxides with 4 Y on cation sites and 2 W on cation sites, in a cell of 32 formula units, stress-free: the host changes", "ZrO2 with 4 X on cation sites and 2 W on cation sites, in a cell of 32 formula units, stress-free: the element X changes", "ZrO2 with 2n Y on cation sites and n W on cation sites, in a cell of 32 formula units, stress-free: the number n changes"], "method": "Plane-wave PAW DFT in our DFT code, with static nuclei, in a neutral periodic cell of 32 formula units, Zr26Y4W2O64. Structures were searched with the learned potential PET-MAD, which also proposed the steps, and relaxed on r²SCAN+rVV10's forces at the k-point (¼, ¼, ¼). Values in r²SCAN, PBEsol and LDA are each relaxed again in that functional, on its own lattice, and HSE06's are single points on the r²SCAN+rVV10 structures. Energies, gaps and charges are taken on four k-points that include Γ, after a search for lower electronic states, which also tries spin in the main method, and in the others if the gap is narrow. A gap is between the last filled and the first empty level there, a defect's included. The smooth cutoff is centred at 570 eV, or 510 eV in HSE06. The cell's edges are free and its angles held. The polar phase's long axis is a, its polar and spacer layers alternate along b, and its polar axis is c. Space groups are those of the pure oxides. The starting state was tested for a plateau by relaxing its atoms further, towards 0.001 eV/Å, and then its cell if they moved, and any fall of over 0.5 meV per formula unit was kept. The reversed states and any minimum on a route weren't tested so. The cations are in one fixed quasi-random arrangement. Coordinations are Hoppe's effective ones, with their weighted bond lengths. The dopants' and vacancies' sites aren't searched again in the reversed state, so it can differ in energy. Uniform reversal is a climbing elastic band on which the rows of anions along c are held in step, as is the ions' net shift along a and b. The atoms are otherwise free. A barrier is its top over the starting state. That top wasn't tested for a second unstable direction, so a lower way may lie beside it. The polarisation is half the charge that a reversal moves along c, by Berry phases. Those phases, and the images' and the reversed state's energies, are at (¼, ¼, ¼). The steepest slope is the field along c at which the band's own path would run downhill throughout. Nothing is relaxed in a field, so it only estimates the intrinsic coercive field. Real films switch by nuclei and moving walls, at lower fields. The free path holds no atoms, and its barrier depends on the cell's size. It was searched with PET-MAD, on which its way between the saddles rests. The other methods have only the saddle that is highest in the main one.", "known_errors": ["The checks against measurements give mean differences, for r²SCAN+rVV10 unless another method is named. Our marks were set beforehand. A value's is in brackets, and changes between compositions or stresses have to be within 50% of their size, with 80% going the right way.", "The polarisation by the tetragonal route, against spontaneous ones inferred from Y-doped HfO2 films: 12% off on 3 values (mark 20%). This met our marks.", "That polarisation, against √3 times the remanent one of (111) HfO2 films with Ce, Y or Zr: 2.1 times as large on 5 values (mark 20%); the changes are 46% off; 2 of 2 go the right way. This missed our marks. A remanent value counts only the part of a film that is polar and switches.", "The steepest slope of a uniform reversal's energy against its polarisation, on the route where it's least, against the coercive fields along c of (111) HfO2 films with Ce, Y or Zr: 7.7 times as large on 5 values (mark 50%). This missed our marks. Films switch by nuclei and moving walls.", "Barriers have no measured values. Other dopants weren't checked, nor the effects of vacancies or strain.", "VASP's r²SCAN+rVV10 differs by 4% on 22 barriers (of 74 meV per formula unit on average).", "In undoped crystals, on 24 barriers (of 106 meV per formula unit on average), the differences from the RPA are 5% for r²SCAN+rVV10, 7% for r²SCAN, 5% for PBEsol, 9% for LDA and 12% for HSE06.", "The free path is searched twice, the second time harder, and the lower sound one is kept. ", "Our DFT code warns that the Berry phases' mesh is coarse, but 2×2×4 k-points changed 15 polarisations by 0.3% at most.", "Another quasi-random arrangement of the dopants changed 48 uniform barriers by 11% on average, and 37 meV per formula unit at most."], "doubts": ["Some of these results are doubtful; see the notes after them."], "starting_state": {"r²SCAN+rVV10": {"a_b_c_A": [5.302, 5.089, 5.109], "volume_per_cation_site_A3": 34.46, "by_element": {"Y": {"coordination": 6.7, "bond_A": 2.267, "bader_charge_e": 2.25}, "Zr": {"coordination": 6.6, "bond_A": 2.143, "bader_charge_e": 2.69}, "W": {"coordination": 5.5, "bond_A": 1.928, "bader_charge_e": 3.12}, "O": {"coordination": 3.2, "bond_A": 2.128, "bader_charge_e": -1.33}}, "mean_anion_shifts_from_fluorite_A": {"tetragonal_along_a": 0.361, "polar_along_c": 0.271, "antipolar_along_c": 0.269}}, "gap_eV": {"r²SCAN+rVV10": 2.82, "HSE06": 3.84}}, "uniform_reversal": {"by the tetragonal structure": {"motion": "The threefold oxygens go back through their fluorite sites, and the same layers end polar.", "barrier_meV_per_formula_unit": {"r²SCAN+rVV10": 18.4, "r²SCAN": 13.7, "PBEsol": 20.2, "LDA": 23.1, "HSE06": 11.7}, "HSE06_along_the_band": {"about": "The r²SCAN+rVV10 top is image 3, where the start is 0. HSE06 was run on each inner image whose r²SCAN+rVV10 energy over the start is positive and exceeds 80% of HSE06's at that top, and its highest counts as its top. Its own path wasn't relaxed.", "energy_by_image_meV_per_formula_unit": {"2": 9.7, "3": 11.7, "9": 5.6, "10": 3.4}}, "polarisation_uC_per_cm2": {"r²SCAN+rVV10": 48.9, "r²SCAN": 42.9, "PBEsol": 49.7, "LDA": 52.7}, "steepest_slope_as_a_field_there_and_back_MV_per_cm": {"r²SCAN+rVV10": [9.1, 9.7], "r²SCAN": [7.3, 8.5], "PBEsol": [9.0, 9.3], "LDA": [11.9, 12.0]}, "reversed_state's_energy_meV_per_formula_unit": {"r²SCAN+rVV10": -0.4, "r²SCAN": -2.9, "PBEsol": -0.8, "LDA": -1.2}, "r²SCAN+rVV10": {"tetragonal_minimum": "a distorted one, in which only 69% of the Hf and Zr that could have eight bonds keep them", "note": "A structure on the way lies below both polar states, so they're only metastable against it.", "anions'_mean_travel_against_the_cations_A": 0.538, "effective_charge_of_an_anion_over_that_travel_e": -1.96, "images": {"charge_switched_uC_per_cm2": [0.0, 7.3, 13.5, 18.1, 30.3, 41.6, 51.2, 59.8, 69.6, 80.1, 83.6, 89.8, 97.8], "energy_meV_per_formula_unit": [0.0, 7.0, 16.2, 18.3, 7.4, -15.6, -26.2, -16.2, 2.5, 12.4, 10.7, 4.3, -0.4], "largest_force_left_eV_per_A": 0.05}}, "top": {"r²SCAN+rVV10": {"a_b_c_A": [5.314, 5.12, 5.119], "volume_per_cation_site_A3": 34.82, "by_element": {"Y": {"coordination": 6.7, "bond_A": 2.277, "bader_charge_e": 2.26}, "Zr": {"coordination": 6.3, "bond_A": 2.135, "bader_charge_e": 2.69}, "W": {"coordination": 4.7, "bond_A": 1.862, "bader_charge_e": 3.12}, "O": {"coordination": 3.0, "bond_A": 2.111, "bader_charge_e": -1.33}}, "mean_anion_shifts_from_fluorite_A": {"tetragonal_along_a": 0.339, "polar_along_c": 0.166, "antipolar_along_c": 0.149}}, "gap_eV": {"r²SCAN+rVV10": 2.94, "HSE06": 3.97}}}, "with the layers changing roles": {"motion": "The spacer layers turn polar as the polar ones turn into spacers. Halfway is the Pbcn structure, or the tetragonal one where the antipolar shift vanishes.", "barrier_meV_per_formula_unit": {"r²SCAN+rVV10": 21.0, "r²SCAN": 16.3, "PBEsol": 22.2, "LDA": 21.3, "HSE06": 15.3}, "polarisation_uC_per_cm2": {"r²SCAN+rVV10": 48.0, "r²SCAN": 45.2, "PBEsol": 48.8, "LDA": 53.1}, "steepest_slope_as_a_field_there_and_back_MV_per_cm": {"r²SCAN+rVV10": [7.9, 7.7], "r²SCAN": [7.4, 6.3], "PBEsol": [9.2, 6.7], "LDA": [9.2, 9.6]}, "reversed_state's_energy_meV_per_formula_unit": {"r²SCAN+rVV10": 3.0, "r²SCAN": 0.9, "PBEsol": 3.1, "LDA": 3.2}, "antipolar_shift_near_halfway_A": {"r²SCAN+rVV10": 0.01, "r²SCAN": 0.01, "PBEsol": 0.0, "LDA": 0.01}, "r²SCAN+rVV10": {"note": "A structure on the way lies below both polar states, so they're only metastable against it.", "anions'_mean_travel_against_the_cations_A": 0.525, "effective_charge_of_an_anion_over_that_travel_e": -1.96, "images": {"charge_switched_uC_per_cm2": [0.0, -1.3, 1.1, 3.0, 5.3, 8.6, 12.1, 18.4, 29.0, 44.5, 69.2, 83.8, 96.0], "energy_meV_per_formula_unit": [0.0, 0.2, 0.2, 1.1, 3.5, 8.4, 14.5, 20.9, 11.9, -10.5, 9.9, 13.8, 3.0], "largest_force_left_eV_per_A": 0.08}}, "top": {"r²SCAN+rVV10": {"a_b_c_A": [5.311, 5.119, 5.113], "volume_per_cation_site_A3": 34.76, "by_element": {"Y": {"coordination": 6.7, "bond_A": 2.276, "bader_charge_e": 2.26}, "Zr": {"coordination": 6.3, "bond_A": 2.134, "bader_charge_e": 2.69}, "W": {"coordination": 4.7, "bond_A": 1.871, "bader_charge_e": 3.12}, "O": {"coordination": 3.0, "bond_A": 2.114, "bader_charge_e": -1.33}}, "mean_anion_shifts_from_fluorite_A": {"tetragonal_along_a": 0.337, "polar_along_c": 0.162, "antipolar_along_c": 0.141}}, "gap_eV": {"r²SCAN+rVV10": 2.91, "HSE06": 3.94}}}, "across the cation planes": {"motion": "The threefold oxygens go on through a plane of cations, by the Pbcm structure. That moves charge the opposite way to the other two routes.", "barrier_meV_per_formula_unit": {"r²SCAN+rVV10": 152.9, "r²SCAN": 163.9, "PBEsol": 156.4, "LDA": 144.6, "HSE06": 188.1}, "polarisation_uC_per_cm2": {"r²SCAN+rVV10": 69.9, "r²SCAN": 73.3, "PBEsol": 69.7, "LDA": 68.8}, "steepest_slope_as_a_field_there_and_back_MV_per_cm": {"r²SCAN+rVV10": [15.4, 16.2], "r²SCAN": [16.2, 18.3], "PBEsol": [16.2, 17.1], "LDA": [18.2, 20.0]}, "reversed_state's_energy_meV_per_formula_unit": {"r²SCAN+rVV10": 2.1, "r²SCAN": 1.4, "PBEsol": 1.7, "LDA": 1.3}, "r²SCAN+rVV10": {"anions'_mean_travel_against_the_cations_A": 0.739, "effective_charge_of_an_anion_over_that_travel_e": -2.03, "images": {"charge_switched_uC_per_cm2": [0.0, 8.7, 19.9, 34.2, 51.5, 70.4, 88.9, 105.4, 119.7, 131.0, 139.8], "energy_meV_per_formula_unit": [0.0, 8.2, 36.8, 83.8, 131.2, 152.6, 133.5, 84.2, 37.1, 9.9, 2.1], "largest_force_left_eV_per_A": 0.07}}, "top": {"r²SCAN+rVV10": {"a_b_c_A": [5.324, 5.028, 5.012], "volume_per_cation_site_A3": 33.54, "by_element": {"Y": {"coordination": 6.6, "bond_A": 2.27, "bader_charge_e": 2.24}, "Zr": {"coordination": 6.1, "bond_A": 2.131, "bader_charge_e": 2.67}, "W": {"coordination": 5.4, "bond_A": 1.92, "bader_charge_e": 3.1}, "O": {"coordination": 2.9, "bond_A": 2.109, "bader_charge_e": -1.32}}, "mean_anion_shifts_from_fluorite_A": {"tetragonal_along_a": 0.372, "polar_along_c": 0.632, "antipolar_along_c": 0.631}}, "gap_eV": {"r²SCAN+rVV10": 2.39, "HSE06": 3.42}}}}, "easiest_uniform_route": {"r²SCAN+rVV10": "by the tetragonal structure", "r²SCAN": "by the tetragonal structure", "PBEsol": "by the tetragonal structure or with the layers changing roles (within 2 meV)", "LDA": "with the layers changing roles or by the tetragonal structure (within 2 meV)", "HSE06": "by the tetragonal structure"}, "lowest_free_path_found": {"search": "PET-MAD relaxed 14 paths, towards 3 reversed states. The one that was kept, by its r²SCAN+rVV10 top, began as the route with the layers changing roles, taken as a moving front. It has 2 high summits in PET-MAD, of which r²SCAN+rVV10 refined 1.", "barrier_meV_per_formula_unit": {"r²SCAN+rVV10": 12.7, "r²SCAN": 7.8, "PBEsol": 14.0, "LDA": 18.6, "HSE06": 5.0}, "PET-MAD": {"deepest_well_on_the_way_under_both_polar_states_meV_per_formula_unit": 20}, "r²SCAN+rVV10": {"barrier_eV_per_cell": 0.41, "barrier_over_the_lowest_uniform_one": 0.69, "rows_of_oxygen_at_the_top": {"under a fifth of the way": 7, "on their way": 9, "over four fifths of the way": 0}}, "top": {"r²SCAN+rVV10": {"a_b_c_A": [5.323, 5.119, 5.116], "volume_per_cation_site_A3": 34.85, "by_element": {"Y": {"coordination": 6.7, "bond_A": 2.273, "bader_charge_e": 2.25}, "Zr": {"coordination": 6.3, "bond_A": 2.135, "bader_charge_e": 2.69}, "W": {"coordination": 5.0, "bond_A": 1.876, "bader_charge_e": 3.13}, "O": {"coordination": 3.0, "bond_A": 2.114, "bader_charge_e": -1.33}}, "mean_anion_shifts_from_fluorite_A": {"tetragonal_along_a": 0.352, "polar_along_c": 0.185, "antipolar_along_c": 0.166}}, "gap_eV": {"r²SCAN+rVV10": 2.97, "HSE06": 4.01}}}, "changes": {"from": "ZrO2, stress-free", "the barrier to uniform reversal by the tetragonal structure, in meV per formula unit": {"r²SCAN+rVV10": -23.8, "r²SCAN": -27.1, "PBEsol": -21.3, "LDA": -15.9, "HSE06": -29.4, "methods_agree_on_the_sign": "yes"}, "the barrier to uniform reversal with the layers changing roles, in meV per formula unit": "Not compared, as the two cases' bands pass by different structures halfway.", "the barrier to uniform reversal across the cation planes, in meV per formula unit": {"r²SCAN+rVV10": 23.8, "r²SCAN": 21.5, "PBEsol": 21.6, "LDA": 13.9, "HSE06": 24.3, "methods_agree_on_the_sign": "yes"}, "the barrier on the lowest free path found, in meV per formula unit": {"r²SCAN+rVV10": -29.5, "r²SCAN": -33.0, "PBEsol": -27.6, "LDA": -19.7, "HSE06": -35.9, "methods_agree_on_the_sign": "yes", "note": "The two paths lead to different reversed states, by different routes, which the methods can rank differently. The two paths differ in kind, as only one has its rows in step at its top."}, "the polarisation that reverses by the tetragonal structure, in μC/cm²": {"r²SCAN+rVV10": -4.8, "r²SCAN": -8.8, "PBEsol": -4.8, "LDA": -3.7, "methods_agree_on_the_sign": "yes"}, "the polarisation that reverses across the cation planes, in μC/cm²": {"r²SCAN+rVV10": 3.4, "r²SCAN": 5.5, "PBEsol": 3.5, "LDA": 2.7, "methods_agree_on_the_sign": "yes"}}, "r²SCAN+rVV10_structure_at_the_top_by_the_tetragonal_structure": {"cell_A": [[10.629, 0.0, 0.0], [0.0, 10.239, 0.0], [0.0, 0.0, 10.238]], "fractional_positions": {"Y": "0.0125 0.0054 0.0003; 0.5065 0.4960 0.5083; 0.4862 0.7441 0.7533; 0.7491 0.5064 0.2640", "Zr": "0.0020 0.0017 0.5116; 0.9810 0.2441 0.2557; 0.9944 0.2466 0.7548; 0.0111 0.5078 0.0047; 0.9985 0.5107 0.5168; 0.9888 0.7524 0.2644; 0.9905 0.7477 0.7603; 0.2236 0.9992 0.2610; 0.2412 0.0065 0.7561; 0.2602 0.2485 0.9980; 0.2587 0.2297 0.5083; 0.2398 0.5098 0.7502; 0.2694 0.7513 0.0106; 0.2585 0.7380 0.5041; 0.5195 0.0062 0.0029; 0.4987 0.9906 0.5090; 0.4899 0.2457 0.7588; 0.5139 0.5161 0.0011; 0.5017 0.7483 0.2508; 0.7456 0.0030 0.2563; 0.7384 0.0090 0.7503; 0.7695 0.2452 0.0022; 0.7643 0.2524 0.5145; 0.7380 0.5098 0.7601; 0.7652 0.7422 0.0043; 0.7506 0.7490 0.5072", "W": "0.2227 0.4984 0.2612; 0.5089 0.2430 0.2574", "O": "0.1509 0.1459 0.1381; 0.0965 0.1316 0.3869; 0.1422 0.1336 0.6318; 0.1222 0.1488 0.8772; 0.0739 0.4063 0.1741; 0.1774 0.3871 0.3986; 0.0878 0.3931 0.6544; 0.1747 0.4010 0.9128; 0.1608 0.6288 0.1486; 0.1034 0.6234 0.3870; 0.1341 0.6408 0.6383; 0.1102 0.6416 0.8932; 0.0883 0.8821 0.1591; 0.1525 0.8795 0.4090; 0.0773 0.9000 0.6663; 0.1776 0.8916 0.9042; 0.4063 0.1515 0.1469; 0.3404 0.0807 0.3992; 0.3924 0.1182 0.6356; 0.3629 0.1093 0.8911; 0.3144 0.3918 0.1620; 0.4195 0.3170 0.3903; 0.3347 0.3561 0.6550; 0.4249 0.3501 0.9231; 0.4087 0.6351 0.1206; 0.3413 0.5902 0.3619; 0.3716 0.6127 0.6240; 0.3585 0.6080 0.8834; 0.3354 0.8689 0.1708; 0.4206 0.8269 0.4220; 0.3276 0.8667 0.6484; 0.4221 0.8558 0.9284; 0.6477 0.1452 0.1334; 0.5890 0.1243 0.3651; 0.6419 0.1393 0.6225; 0.6119 0.1388 0.8775; 0.5654 0.3864 0.1731; 0.6580 0.3725 0.4113; 0.5872 0.3940 0.6839; 0.6780 0.4022 0.9304; 0.6457 0.6371 0.1287; 0.6073 0.6405 0.3821; 0.6437 0.6338 0.6320; 0.6174 0.6367 0.8835; 0.5828 0.9062 0.1670; 0.6615 0.8999 0.4148; 0.5846 0.9051 0.6637; 0.6721 0.9030 0.9181; 0.8910 0.1098 0.1384; 0.8461 0.1273 0.3822; 0.8942 0.1203 0.6310; 0.8608 0.1186 0.8732; 0.8369 0.3483 0.1563; 0.9183 0.3663 0.4098; 0.8398 0.3639 0.6628; 0.9309 0.3515 0.9139; 0.9072 0.6222 0.1338; 0.8619 0.6292 0.3957; 0.8883 0.6179 0.6421; 0.8631 0.6048 0.8885; 0.8291 0.8522 0.1621; 0.9044 0.8748 0.3987; 0.8340 0.8641 0.6526; 0.9119 0.8474 0.9056"}}, "notes_on_the_results": {"doubts": ["In r²SCAN+rVV10 the band by the tetragonal structure passes through a structure 26 meV per formula unit below both polar states. The barrier that is given counts from the start, and the climb out of that structure is larger.", "In PET-MAD the free path passes through a structure 20 meV per formula unit below both polar states. The barrier that is given counts from the start, and the climb out of that structure is larger.", "On the free path HSE06 has only a point at the r²SCAN+rVV10 top, and is much lower there. Its own top may lie elsewhere on that path and be higher."]}, "run_times": ["tighter r²SCAN+rVV10 relaxations of the phases in our DFT code, 12 runs (96 atoms): 44 to 96 s each on 8 vCPUs (AMD EPYC 9755, Intel Xeon 6975P-C).", "one route's r²SCAN+rVV10 relaxations and elastic bands in our DFT code, with starts and steps from PET-MAD, 4 runs (96 atoms): 717 to 3,652 s each on 8 vCPUs (AMD EPYC 9755, Intel Xeon Platinum 8259CL).", "a search for paths with PET-MAD, and its r²SCAN+rVV10 saddles in our DFT code, 2 runs (96 atoms): 880 to 1,265 s each on 16 vCPUs (Intel Xeon 6975P-C).", "r²SCAN+rVV10 single points in our DFT code, with a search for lower electronic states and Bader charges (96 atoms): 1,848 s on 8 vCPUs (AMD EPYC 9755).", "the phases, bands and saddle relaxed again in r²SCAN, in our DFT code, with steps from PET-MAD (96 atoms): 3,647 s on 8 vCPUs (AMD EPYC 9755).", "tighter r²SCAN relaxations of the phases in our DFT code (96 atoms): 188 s on 8 vCPUs (AMD EPYC 9755).", "r²SCAN single points in our DFT code, with a search for lower electronic states (96 atoms): 668 s on 8 vCPUs (AMD EPYC 9755).", "the phases, bands and saddle relaxed again in PBEsol, in our DFT code, with steps from PET-MAD (96 atoms): 1,287 s on 8 vCPUs (AMD EPYC 9755).", "tighter PBEsol relaxations of the phases in our DFT code (96 atoms): 152 s on 8 vCPUs (AMD EPYC 9755).", "PBEsol single points in our DFT code, with a search for lower electronic states (96 atoms): 269 s on 8 vCPUs (AMD EPYC 9755).", "the phases, bands and saddle relaxed again in LDA, in our DFT code, with steps from PET-MAD (96 atoms): 4,015 s on 8 vCPUs (AMD EPYC 9755).", "tighter LDA relaxations of the phases in our DFT code (96 atoms): 182 s on 8 vCPUs (AMD EPYC 9755).", "LDA single points in our DFT code, with a search for lower electronic states (96 atoms): 156 s on 8 vCPUs (AMD EPYC 9755).", "HSE06 single points in our DFT code, with a search for lower electronic states, 2 runs (96 atoms): 35 to 56 s each on one H100.", "r²SCAN+rVV10 single points in our DFT code, with a search for lower electronic states and Berry phases (96 atoms): 2,125 s on 8 vCPUs (AMD EPYC 9755).", "r²SCAN single points in our DFT code, with a search for lower electronic states and Berry phases (96 atoms): 1,786 s on 8 vCPUs (AMD EPYC 9755).", "PBEsol single points in our DFT code, with a search for lower electronic states and Berry phases (96 atoms): 572 s on 8 vCPUs (AMD EPYC 9755).", "LDA single points in our DFT code, with a search for lower electronic states and Berry phases (96 atoms): 507 s on 8 vCPUs (AMD EPYC 9755).", "r²SCAN+rVV10 single points in our DFT code, with a search for lower electronic states, 2 runs (96 atoms): 202 to 220 s each on 8 vCPUs (AMD EPYC 9755)."]}